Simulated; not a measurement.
{"formula": "GdRu2Ge2", "space_group": "I4/mmm", "property": "surface energy and work function", "of": {"face": "(0 0 1)", "termination": "half a plane of Gd, with Ge at 1.30 Å beneath it as cut"}, "method": {"name": "r²SCAN on a slab", "program": "dft", "known_error": "In our r²SCAN tests on four faces of Fe and Ni, work functions were 0.25 to 1.0 eV too low, and Fe's mean surface energy matched measurement; other magnets' are untested."}, "notes": ["The slab was started in the crystal's magnetic order, and no other was tried at the face.", "The surface stress is rough: in our test on one face of a metal, it went from 0.8 to 1.9 N/m with the mesh and the thickness.", "The moments are sizes, for each element's outermost atoms, however deep those lie. Each is within a sphere whose radius is about 0.4 of its atom's shortest bond, so a change in that bond at the face changes the value by that alone.", "The cut leaves half of one plane on each side, and a face that ends in a whole plane can have very different values.", "The cut breaks 22.1 Gd–Ge (3.27 Å), 22.1 Gd–Ru (3.25 Å) and 5.5 Ge–Ge (2.60 Å) bonds per nm², for the two new faces together.", "The slab is bare and stoichiometric. A learned potential (PET-OMat, with Tb for Gd) chose its cut and starting positions, from which r²SCAN relaxed it. A reconstruction may have been missed, and no other thickness was tried.", "The remaining notes are on the crystal's structure and ground state.", "r²SCAN can choose the wrong magnetic order in a metal."], "caution": "The crystal's structure or ground state is in some doubt; see the notes after the results.", "values": {"surface_energy_J_per_m2": 1.24, "work_function_eV": 2.59, "tensile_surface_stress_averaged_over_directions_N_per_m": 0.2, "outer_atoms_move_out_from_slab_middle_A": {"Gd": -0.54}, "moment_within_spheres_of_topmost_atoms_μB": {"Gd": 7.09}, "their_moment_within_spheres_in_the_crystal_μB": {"Gd": 7.11}}, "structure": {"cell": {"a": 4.251, "c": 9.854}, "sites": [["Gd", "2a", 0, 0, 0], ["Ru", "4d", 0, 0.5, 0.25], ["Ge", "4e", 0, 0, 0.3682]], "relaxed_in": "r²SCAN", "starting_structure": "a calculated one from the Open Quantum Materials Database", "slab": {"atoms": 30, "thickness_A": 14.8, "surface_cell": {"a": 6.01, "b": 6.01, "gamma": 90.0}}}, "ground_state": {"method": "r²SCAN", "program": "dft", "energy_above_hull_meV_per_atom": 0, "magnetic_order": "ferromagnetic", "kind_of_order_is_decided_in_this_method": false}, "notes_on_the_results": {"notes": ["Another cut of this face gives 1.34 J/m², as the mean of its two sides.", "The remaining notes are on the crystal's structure and ground state.", "The magnetic order is undecided, since the lowest states are too close to rank with confidence."]}, "run_times": {"this_property": ["The learned potential PET-OMat, first guess at the structure, which DFT may not use (5 atoms): 8 s on 4 vCPUs (AMD EPYC).", "The learned potential PET-OMat, screening and relaxations of candidate slabs, 3 runs (at most 96 atoms): from 30 s (1 face) to 2.2 min (12 faces) on 16 vCPUs, summing to 3.5 min.", "r²SCAN relaxation in a fixed cell, 5 runs (spin-polarised, cell with vacuum): from 36 s (15 atoms, 81 k-points, 5 steps) to 4.7 min (30 atoms, 36 k-points, 5 steps) on 16 vCPUs (Intel Xeon), summing to 8.9 min.", "r²SCAN single point, 9 runs (spin-polarised): from 23 s (5 atoms, 2,366 k-points) to 6.0 min (30 atoms, 78 k-points, cell with vacuum) on 16 vCPUs (Intel Xeon), summing to 17 min.", "r²SCAN single point (5 atoms, 2,275 k-points, spin-polarised): 2.1 min on 4 vCPUs (Intel Xeon).", "Together these used 8.0 vCPU-hours.", "These runs were for 5 cuts of its faces together."]}}